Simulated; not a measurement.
{"formula": "Ag2GeO2F2", "space_group": "C2/m", "property": "phonon spectrum", "method": {"name": "harmonic phonons by finite displacements in r²SCAN", "program": "Our DFT code for the forces and phonopy 4.13 for the interpolation, with our own scripts for the force constants and sums", "known_error": "In our tests of r²SCAN, 11 of 136 crystals with a measured structure had an imaginary mode, and in 7 crystals whose lowest mode was at 20i to 73i cm⁻¹, VASP's lay within 9 cm⁻¹ of it."}, "notes": ["The force constants are from frozen waves at 14 distinct wavevectors, on a superlattice that is at least 11 Å across.", "The LO–TO splitting is from Born charges and ε∞ found by perturbation theory in our DFT code with r²SCAN.", "The zone's boundary is listed only where a wave doubles the cell.", "The dispersion's lines are in the reciprocal axes of the conventional cell, and run from Γ up to the wave that doubles the primitive cell. A point with * is interpolated, which is least sure for the lowest branches, and can make a real mode imaginary. At ζ = 0 the longitudinal modes have their shift for that direction.", "A negative frequency is an imaginary one.", "Wavevectors q are in the reciprocal axes of the conventional cell.", "The remaining notes are on the crystal's structure and ground state.", "r²SCAN puts Cu's and Ag's filled d levels too high, so such a compound's gap is typically 0.8 to 1.5 eV too narrow, and can close."], "caution": "Some of these results are doubtful; see the notes after them.", "structure": {"cell": {"a": 10.661, "b": 2.803, "c": 6.484, "beta": 118.59}, "sites": [["Ag", "4i", 0.1542, 0, 0.6872], ["Ge", "2a", 0, 0, 0], ["O", "4i", 0.3996, 0, 0.0495], ["F", "4i", 0.1359, 0, 0.3203]], "relaxed_in": "r²SCAN", "starting_structure": "a calculated one from the Alexandria database"}, "values": {"has_imaginary_modes": true, "most_imaginary_frequency_cm-1": -51, "most_imaginary_at": "q = (1, 0, 0)", "highest_frequency_cm-1": 654, "optical_frequencies_at_gamma_cm-1": [-46, -30, 74, 105, 117, 163, 199, 207, 212, 296, 371, 390, 404, 469, 474, 477, 520, 654], "frequencies_at_zone_boundary_cm-1": {"q = (1, 0, 0)": [-51, -30, 54, 55, 59, 60, 108, 147, 180, 195, 198, 220, 286, 359, 412, 428, 438, 480, 508, 592, 648], "q = (1, 0, 1/2)": [-47, -30, 47, 54, 69, 100, 124, 128, 155, 181, 208, 212, 317, 359, 396, 408, 468, 480, 480, 626, 651], "q = (0, 0, 1/2)": [-31, -30, 38, 52, 71, 104, 119, 149, 164, 169, 195, 220, 294, 371, 383, 458, 458, 473, 515, 562, 654], "q = (1/2, 1/2, 0)": [54, 80, 82, 102, 132, 139, 177, 195, 218, 245, 253, 263, 323, 395, 415, 418, 429, 452, 591, 631, 632], "q = (1/2, 1/2, 1/2)": [57, 76, 96, 102, 134, 139, 177, 189, 216, 241, 257, 261, 323, 404, 409, 414, 434, 457, 592, 628, 633]}, "dispersion_cm-1": {"(ζ, 0, 0)": {"ζ = 0": [-46, -30, 0, 0, 0, 74, 105, 156, 163, 204, 207, 212, 303, 371, 390, 443, 469, 474, 478, 578, 654], "ζ = 1/4*": [-47, -30, 18, 22, 35, 71, 100, 157, 164, 204, 205, 215, 300, 369, 392, 438, 464, 475, 487, 579, 654], "ζ = 1/2": [-50, -30, 35, 40, 60, 71, 88, 156, 168, 200, 205, 218, 294, 365, 400, 429, 456, 477, 498, 584, 652], "ζ = 3/4*": [-51, -30, 48, 51, 57, 70, 97, 151, 175, 196, 202, 220, 288, 360, 410, 424, 446, 479, 505, 589, 649], "ζ = 1": [-51, -30, 54, 55, 59, 60, 108, 147, 180, 195, 198, 220, 286, 359, 412, 428, 438, 480, 508, 592, 648]}, "(0, ζ, 0)": {"ζ = 0": [-30, 0, 0, 0, 43, 74, 105, 117, 163, 199, 207, 245, 296, 371, 390, 404, 469, 477, 520, 593, 654], "ζ = 1/4*": [38, 50, 81, 96, 99, 113, 137, 186, 190, 218, 228, 268, 315, 365, 399, 436, 458, 477, 517, 627, 648], "ζ = 1/2": [55, 78, 82, 102, 134, 137, 175, 197, 219, 244, 253, 263, 323, 402, 408, 419, 428, 453, 592, 626, 636], "ζ = 3/4*": [56, 64, 81, 89, 95, 99, 133, 182, 197, 217, 236, 258, 315, 369, 402, 419, 475, 496, 543, 604, 637], "ζ = 1": [-51, -30, 54, 55, 59, 60, 108, 147, 180, 195, 198, 220, 286, 359, 412, 428, 438, 480, 508, 592, 648]}, "(0, 0, ζ)": {"ζ = 0": [-46, -30, 0, 0, 0, 74, 105, 128, 163, 207, 212, 213, 297, 371, 390, 454, 469, 474, 501, 564, 654], "ζ = 1/8*": [-43, -30, 10, 14, 37, 76, 106, 131, 160, 205, 210, 215, 296, 371, 389, 454, 466, 474, 504, 564, 654], "ζ = 1/4*": [-36, -30, 22, 30, 66, 83, 111, 137, 155, 200, 201, 217, 295, 371, 387, 456, 462, 474, 509, 563, 654], "ζ = 3/8*": [-32, -30, 34, 45, 72, 99, 117, 145, 153, 185, 197, 219, 294, 371, 384, 457, 459, 473, 513, 562, 654], "ζ = 1/2": [-31, -30, 38, 52, 71, 104, 119, 149, 164, 169, 195, 220, 294, 371, 383, 458, 458, 473, 515, 562, 654]}}, "density_of_states": {"bin_width_cm-1": 40, "percent_of_modes": [2, 12, 12, 8, 8, 8, 6, 2, 3, 6, 9, 6, 4, 2, 3, 5, 3], "percent_imaginary": 1.3}, "mean_frequency_cm-1": null, "zero_point_energy_meV_per_atom": null, "vibrational_entropy_J_per_K_mol_atoms": null, "isochoric_heat_capacity_J_per_K_mol_atoms": null}, "ground_state": {"method": "r²SCAN", "program": "our DFT code", "energy_above_hull_meV_per_atom": 32, "magnetic_order": "none"}, "notes_on_the_results": {"notes": ["There are imaginary modes at 6 of the 14 wavevectors that were calculated. The lowest calculated mode is 51i cm⁻¹ at the zone-boundary point q = (1, 0, 0). It has 66% of its kinetic energy on Ag and 17% on Ge, and moves the atoms mostly along b. So the crystal would distort at 0 K, unless zero-point motion prevents it. Heat can make such a structure stable, which harmonic phonons can't show.", "The optical frequencies at Γ are without the shift of the longitudinal modes, which takes none above the highest.", "The sums over the modes don't count as values, since they need every mode to be real. With every imaginary mode, which is 1.3% of all, taken as a real one of the same size, the sums over the zone give a mean frequency of 282 cm⁻¹, a zero-point energy of 52.4 meV per atom, and at 298 K an entropy of 26.7 and a heat capacity of 20.7 J/(K·mol of atoms)."]}, "run_times": {"this_property": ["Our DFT code, r²SCAN single point, 17 runs (7 atoms, 384 k-points): 20 to 37 s each on 4 vCPUs (Intel Xeon), summing to 8.0 min.", "Our DFT code, r²SCAN single point, 118 runs: from 7 s (14 atoms, 192 k-points) to 94 s (28 atoms, 96 k-points) on 16 vCPUs, summing to 47 min.", "Our DFT code, r²SCAN DFPT permittivity and Born charges with their ground state (7 atoms, 288 k-points, further k-points of its own for the field's response): 2.0 min on 16 vCPUs (Intel Xeon).", "phonopy, phonon spectrum and thermal properties from given force constants (7 atoms): 4 s on 4 vCPUs (AMD EPYC).", "phonopy, phonon density of states from given force constants (7 atoms): 3 s on 4 vCPUs (AMD EPYC).", "phonopy, phonon dispersion from given force constants (7 atoms): 2 s on 4 vCPUs (AMD EPYC).", "Together these used 14 vCPU-hours."]}}